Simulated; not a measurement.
{"formula": "Ca2Mg3Pt2In", "space_group": "Cm", "property": "optical response and colour of a metal", "method": {"name": "r²SCAN", "program": "dft", "known_error": "In our tests on 21 metals, its reflectance near 633 nm missed the measured one by 4 percentage points in the median, but by 19 to 28 in copper, TiN and AuAl₂, and in an earlier test by 38 in VN."}, "notes": ["The spectrum is that of independent particles, without local fields or spin–orbit coupling. The free electrons' damping isn't calculated, but taken as 0.1 eV. The transitions between bands are smeared by 0.1 eV, and their lifetimes, which would smooth peaks and dips, are left out.", "A reflectance is a flat surface's at normal incidence, and the colour is that of its mirror reflection in daylight. They and ε are means over polarisations. The film is free-standing and has that mean ε, and the sunlight is AM1.5G. The sphere is far smaller than the wavelength, and a value for a range is a mean over photon energy. The dip is the lowest clear local minimum from 390 to 750 nm, and its place is only rough.", "The lowest plasmon is taken as the first energy at which ε₁ rises through zero with an ε₂ under 2, or under 5 if that zero is sharp. The strongest peak of energy loss can lie far higher. Over 8 eV ε₁ often grazes zero, so the plasmon can be many eV wide, and another zero could have counted. Its energy hasn't been tested against measurement."], "structure": {"cell": {"a": 10.456, "b": 4.262, "c": 8.1, "beta": 90.39}, "sites": [["Ca", "2a", 0, 0, 0], ["Ca", "2a", 0.1182, 0, 0.5052], ["Mg", "2a", 0.3958, 0, 0.3112], ["Mg", "2a", 0.7167, 0, 0.1939], ["Mg", "2a", 0.7166, 0, 0.8093], ["Pt", "2a", 0.2852, 0, 0.0025], ["Pt", "2a", 0.8297, 0, 0.501], ["In", "2a", 0.4153, 0, 0.6987]], "relaxed_in": "r²SCAN", "starting_structure": "a calculated one from the Open Quantum Materials Database"}, "values": {"unscreened_plasma_energy_of_free_electrons_eV": 4.24, "least_unscreened_plasma_energy_over_polarisations_eV": 2.98, "polarisation_of_plasmon_and_onset": "in the direction in which the crystal conducts best", "lowest_plasmon_eV": 10.02, "interband_onset_eV": null, "reflectance_percent": {"450 nm": 50, "550 nm": 55, "633 nm": 67, "650 nm": 67}, "permittivity_at_633_nm": {"ε1": -9.7, "ε2": 11}, "dip_in_reflectance": {"wavelength_nm": 420, "reflectance_percent": 45}, "interband_ε2": {"0.5 eV": 95, "0.75 eV": 47, "1 eV": 29, "1.25 eV": 20, "1.5 eV": 17, "2 eV": 9.9, "3 eV": 8.8, "5 eV": 3.5}, "plasmonic_quality_−ε1/ε2_at_633_nm": 0.89, "colour_CIELAB": {"L*": 80, "a*": 6, "b*": 8, "C*": 10}, "sunlight_absorbed_by_an_opaque_piece_percent": 34, "daylight_through_a_10_nm_film_percent": 40, "width_of_hyperbolic_range_eV": 0.0, "absorption_of_a_small_sphere_in_water_um2_per_um3": {"400 to 700 nm": 27, "700 to 1350 nm": 5.2}, "mean_interband_ε2_from_800_to_2500_nm": 36}, "ground_state": {"method": "r²SCAN", "program": "dft", "energy_above_hull_meV_per_atom": 28, "magnetic_order": "none"}, "notes_on_the_results": {"notes": ["The free electrons' plasma energy is 4.24 eV (5.0 at 3° from c, 4.5 along b and 3.0 nearly perpendicular to the bc plane). The plasmon is given for light polarised in the direction in which the crystal conducts best. That polarisation's ε₁ first rises through zero at 2.95 eV, but with an ε₂ of 8.2 that is too damped to count as a plasmon. The lowest zero that is sharp, or has little loss, is the plasmon at 10.02 eV.", "For light polarised in the direction in which the crystal conducts best, the ε₂ of the transitions between bands is already over 1 at 0.3 eV, the lowest energy that is looked at, so no onset is given. A clear window, in which it stays under 1 just above the plasmon, is looked for only where the plasmon lies under 5 eV.", "At 633 nm, by axis, ε is −13 + 14i along b, −11 + 7.4i nearly perpendicular to the ab plane and −5.6 + 11i at 7° from a. Depending on the polarisation, the reflectance runs from 57 to 74%, a contrast of 17 points.", "The absorption of a small sphere of it in water has no strong, clear peak between 0.5 and 5 eV, but rises to 105 μm² per μm³ by 5 eV. The sphere's plasmon needs ε₁ near −3.5 and a small ε₂.", "From 2.91 eV to 3.03 eV, ε₁ is negative for one polarisation and positive for another. But to count as hyperbolic it has to be larger in size than ε₂ in both, and no such range is 0.05 eV wide. Within that stretch it comes nearest at 2.96 eV, where ε is −3.4 + 8.0i at 12° from a and 0.37 + 8.9i at 13° from c."]}, "run_times": {"this_property": ["r²SCAN single point with independent-particle optics (8 atoms, 360 k-points, 123 bands, k·p interpolation between the k-points): 3.3 min on 4 vCPUs (AMD EPYC)."]}}